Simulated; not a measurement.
{"formula": "ScIn(PO4)2", "space_group": "I-4m2", "property": "refractive index and optical absorption", "method": {"name": "r²SCAN by independent particles, moved to HSE06's gap, without excitons, local fields, phonons or spin–orbit coupling", "program": "dft", "known_error": "In our tests on 54 crystals with direct gaps over 1.2 eV, it missed the refractive index measured below the gap by 3% on average, while Abbe numbers were about a quarter too high, and absorption near the edge was often only half the measured."}, "notes": ["The remaining notes are on the crystal's structure and ground state.", "The gap in r²SCAN is typically 20 to 30% too narrow, by our tests."], "values": {"refractive_index_at_long_wavelengths": 1.79, "electronic_permittivity": 3.21, "refractive_index_at_589_nm": 1.81, "refractive_index_at_589_nm_by_polarisation": {"across c": 1.79, "along c": 1.86}, "birefringence_at_long_wavelengths": 0.077, "birefringence_at_589_nm": 0.08, "abbe_number": 57, "onset_of_direct_absorption_at_1_per_μm_eV": 6.56, "onset_above_band_gap_eV": 0.61, "onset_of_direct_absorption_at_10_per_μm_eV": 6.73, "direct_absorption_at_589_nm_per_μm": 0, "efficiency_of_an_ideal_solar_cell_0.5_μm_thick_by_direct_absorption_percent": 0.0}, "structure": {"cell": {"a": 6.642, "c": 5.847}, "sites": [["Sc", "2a", 0, 0, 0], ["In", "2c", 0, 0.5, 0.25], ["P", "2b", 0, 0, 0.5], ["P", "2d", 0, 0.5, 0.75], ["O", "8i", 0.177, 0, 0.6698], ["O", "8i", 0.319, 0, 0.0848]], "relaxed_in": "r²SCAN", "starting_structure": "a calculated one, made by putting other elements into a structure from the Materials Project or the Crystallography Open Database and relaxing it with the learned potential PET-OMat"}, "ground_state": {"method": "r²SCAN", "program": "dft", "energy_above_hull_meV_per_atom": 17, "magnetic_order": "none"}, "notes_on_the_results": {"notes": ["Every transition is moved up by 1.17 eV, which makes the least direct gap 5.95 eV, as in HSE06. That is also its band gap.", "The transition across r²SCAN's least direct gap, at Γ, is forbidden or nearly so: its Kane energy 2|p|²/m is under 0.01 eV. The first transition at that point whose mean Kane energy is 1 eV or more lies 1.14 eV higher.", "Direct absorption that is under 1 per μm, but can still matter in a thick piece, begins at the least direct gap of 5.95 eV.", "Some polarisation reaches 1 per μm at 6.55 eV, and at 6.67 eV all of them do, a spread of 0.12 eV. By axis, it is first reached at 6.55 eV across c and 6.67 eV along c.", "Up to 13 eV, the mean ε₂, smoothed, has peaks of 4.0 at 7.9 eV and 3.7 at 12.2 eV.", "The onsets share the error of HSE06's gap. In our tests on crystals other than halides to which it gave 4 to 6 eV, HSE06 missed 14 measured band gaps by 0.4 eV on average, nearly always too narrow, and 28 edges of absorption by as much, either way."]}, "run_times": {"this_property": ["HSE06 single point with band energies (12 atoms, 45 k-points, bands at 5 k-points): 16 s on 16 vCPUs (AMD EPYC).", "r²SCAN single point with independent-particle optics, 2 runs (12 atoms, 5×5×5 k-mesh): 11 s (1 k-point for the optics, 26 empty bands) and 66 s (37 empty bands) on 4 vCPUs (AMD EPYC).", "Together these used 9.4 vCPU-minutes."]}}